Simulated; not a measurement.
{"formula": "HfTiSbAs", "space_group": "P-6m2", "property": "optical response and colour of a metal", "method": {"name": "r²SCAN", "program": "dft", "known_error": "In our tests on 21 metals, its reflectance near 633 nm missed the measured one by 4 percentage points in the median, but by 19 to 28 in copper, TiN and AuAl₂, and in an earlier test by 38 in VN."}, "notes": ["The spectrum is that of independent particles, without local fields or spin–orbit coupling. The free electrons' damping isn't calculated, but taken as 0.1 eV. The transitions between bands are smeared by 0.1 eV, and their lifetimes, which would smooth peaks and dips, are left out.", "A reflectance is a flat surface's at normal incidence, and the colour is that of its mirror reflection in daylight. They and ε are means over polarisations. The film is free-standing and has that mean ε, and the sunlight is AM1.5G. The sphere is far smaller than the wavelength, and a value for a range is a mean over photon energy.", "The lowest plasmon is taken as the first energy at which ε₁ rises through zero with an ε₂ under 2, or under 5 if that zero is sharp. The strongest peak of energy loss can lie far higher. Over 8 eV ε₁ often grazes zero, so the plasmon can be many eV wide, and another zero could have counted. Its energy hasn't been tested against measurement."], "values": {"unscreened_plasma_energy_of_free_electrons_eV": 2.16, "least_unscreened_plasma_energy_over_polarisations_eV": 1.83, "polarisation_of_plasmon_and_onset": "across c", "lowest_plasmon_eV": 18.29, "interband_onset_eV": null, "reflectance_percent": {"450 nm": 47, "550 nm": 48, "633 nm": 47, "650 nm": 47}, "permittivity_at_633_nm": {"ε1": 6.0, "ε2": 18}, "interband_ε2": {"0.5 eV": 54, "0.75 eV": 40, "1 eV": 32, "1.25 eV": 26, "1.5 eV": 20, "2 eV": 18, "3 eV": 17, "5 eV": 9.2}, "colour_CIELAB": {"L*": 74, "a*": -1, "b*": 1, "C*": 1}, "sunlight_absorbed_by_an_opaque_piece_percent": 48, "daylight_through_a_10_nm_film_percent": 26, "width_of_hyperbolic_range_eV": 0.0, "absorption_of_a_small_sphere_in_water_um2_per_um3": {"400 to 700 nm": 12, "700 to 1350 nm": 6.0}, "mean_interband_ε2_from_800_to_2500_nm": 33}, "structure": {"cell": {"a": 3.829, "c": 12.854}, "sites": [["Hf", "2g", 0, 0, 0.3522], ["Ti", "2h", "1/3", "2/3", 0.1383], ["Sb", "1a", 0, 0, 0], ["Sb", "1d", "1/3", "2/3", 0.5], ["As", "2i", "2/3", "1/3", 0.2382]], "relaxed_in": "r²SCAN", "starting_structure": "a calculated one from the Open Quantum Materials Database"}, "ground_state": {"method": "r²SCAN", "program": "dft", "energy_above_hull_meV_per_atom": 2, "magnetic_order": "none"}, "notes_on_the_results": {"notes": ["The free electrons' plasma energy is 2.16 eV (2.3 across c and 1.8 along c). The plasmon is given for light polarised across c, where the crystal conducts best. That polarisation's ε₁ first rises through zero at 0.56 eV, but with an ε₂ of 52 that is too damped to count as a plasmon. The lowest zero that is sharp, or has little loss, is the plasmon at 18.29 eV.", "For light polarised across c, the ε₂ of the transitions between bands is already over 1 at 0.3 eV, the lowest energy that is looked at, so no onset is given. A clear window, in which it stays under 1 just above the plasmon, is looked for only where the plasmon lies under 5 eV.", "At 633 nm, by axis, ε is 6.8 + 14i across c and 4.3 + 26i along c. Depending on the polarisation, it reflects 43% across c and 56% along c, a contrast of 13 points.", "The absorption of a small sphere of it in water has no strong, clear peak between 0.5 and 5 eV, but rises to 47 μm² per μm³ by 5 eV. The sphere's plasmon needs ε₁ near −3.5 and a small ε₂.", "From 2.12 eV to 2.82 eV, ε₁ is negative for one polarisation and positive for another, and that is the widest of several such stretches. But to count as hyperbolic it has to be larger in size than ε₂ in both, and no such range is 0.05 eV wide. Within that stretch it comes nearest at 2.48 eV, where ε is 8.3 + 14i across c and −5.1 + 17i along c."]}, "run_times": {"this_property": ["r²SCAN single point with independent-particle optics (8 atoms, 484 k-points, 138 bands, k·p interpolation between the k-points): 92 s on 4 vCPUs (AMD EPYC)."]}}